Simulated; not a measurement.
{"formula": "LaCeAg2Sb4", "space_group": "P4mm", "property": "plasma frequency and Fermi velocity", "method": {"name": "r²SCAN+rVV10", "program": "The DFT code and BoltzTraP2 26.3.1", "known_error": "In our tests on 28 metals, its plasma frequencies missed the measured ones by 13% in the median and were mostly too high, most of all in the magnets Fe and FeSn, at 1.7 and 2.6 times the measured."}, "notes": ["BoltzTraP2 interpolated the bands from 1632 irreducible k-points. The sums over the Fermi surface are at 300 K, without spin–orbit coupling. The plasma frequency is Drude's, unscreened. All electrons are taken to have one mean free path λ, which isn't calculated. Correlations that make electrons heavier are left out.", "These are the figures of the magnetic order that is given, and can change much with that order.", "Where Ce's 4f states lie at the Fermi level, their correlation can make the real velocity and plasma frequency far lower.", "The remaining notes are on the crystal's structure and ground state.", "r²SCAN leaves the 4f electron of trivalent Ce at the Fermi level, which can make an insulator a metal. A partly filled 4f shell has several states in r²SCAN, and a calculation can end in one that is up to 0.1 eV per atom above the lowest.", "r²SCAN+rVV10 can give a metal moments that are too large, or that the real one lacks, and can choose the wrong order."], "caution": "The crystal's structure or ground state is in some doubt; see the notes after the results.", "values": {"plasma_frequency_eV": 3.58, "rms_fermi_velocity_1e5_m_per_s": 5.33, "resistivity_times_mean_free_path_1e-16_ohm_m2": 33.0, "lowest_plasma_frequency_eV": 0.91, "highest_plasma_frequency_eV": 4.33, "resistivity_times_mean_free_path_along_best_axis_1e-16_ohm_m2": 23.2, "resistivity_times_mean_free_path_along_worst_axis_1e-16_ohm_m2": 212, "spin_polarisation_of_current_percent": -62}, "structure": {"cell": {"a": 4.382, "c": 10.779}, "sites": [["La", "1a", 0, 0, 0], ["Ce", "1b", 0.5, 0.5, 0.4747], ["Ag", "2c", 0.5, 0, 0.7333], ["Sb", "1a", 0, 0, 0.5604], ["Sb", "1b", 0.5, 0.5, 0.9038], ["Sb", "2c", 0.5, 0, 0.2413]], "relaxed_in": "r²SCAN+rVV10", "starting_structure": "a calculated one from the Open Quantum Materials Database"}, "ground_state": {"method": "r²SCAN+rVV10", "program": "dft", "energy_above_hull_meV_per_atom": 0, "magnetic_order": "ferromagnetic", "kind_of_order_is_decided_in_this_method": false}, "notes_on_the_results": {"notes": ["The plasma frequency is 4.33 eV in the ab plane and 0.91 along c, with a root mean square of 3.58.", "The resistivity times λ is 23.2 × 10⁻¹⁶ Ω m² in the ab plane and 212 along c, with a harmonic mean of 33.0.", "The mean plasma frequency is 1.56 eV for the majority spin and 3.22 eV for the minority spin, which add in squares. In these sums the two spins have 0.36 and 0.09 states per eV and atom, with root-mean-square velocities of 2.59 and 10.7 × 10⁵ m/s. With one relaxation time, the current's spin polarisation is 62%, in favour of the minority spin.", "The remaining notes are on the crystal's structure and ground state.", "The magnetic order is undecided, since the lowest states are too close to rank with confidence.", "The magnetic order is in doubt, since the runs that ranked the orders may have filled the orbitals differently."]}, "run_times": {"this_property": ["r²SCAN+rVV10 single point with band energies, 10 runs (8 atoms, 432 k-points, spin-polarised): from 27 s (bands at 50 k-points) to 1.7 min (bands at 320 k-points) on 16 vCPUs, summing to 10 min.", "BoltzTraP2, band interpolation and Boltzmann transport, 5 runs (8 atoms): from 7 s (9 bands, 50 irreducible k-points) to 20 s (10 bands, 1,632 irreducible k-points) on 4 vCPUs (AMD EPYC), summing to 52 s.", "Together these used 2.8 vCPU-hours."]}}